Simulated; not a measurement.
{"formula": "H2BOF3·H2O", "space_group": "P2_1/c", "property": "refractive index and optical absorption", "method": {"name": "r²SCAN+rVV10 by independent particles, moved to HSE06's gap, without excitons, local fields, phonons or spin–orbit coupling", "program": "dft", "known_error": "In our tests on three crystals of molecules or rare-gas atoms the refractive index was 6 to 9% too high, partly because their relaxed cells are denser than the measured ones."}, "notes": ["The onsets rest on HSE06's gap, which is too narrow in such crystals, and leave out excitons, which lower a real edge and so take back much of that error, or reverse it. In our two tests, that gap lay 0.3 and 0.4 eV above the measured edge of absorption.", "The remaining notes are on the crystal's structure and ground state.", "In a crystal of molecules, the gap in r²SCAN+rVV10 was typically 35 to 45% narrower than by G₀W₀ in our tests."], "values": {"refractive_index_at_long_wavelengths": 1.4, "electronic_permittivity": 1.96, "refractive_index_at_589_nm": 1.41, "refractive_index_at_589_nm_by_polarisation": {"along b": 1.39, "at 3° from a": 1.4, "nearly perpendicular to the ab plane": 1.42}, "birefringence_at_long_wavelengths": 0.024, "birefringence_at_589_nm": 0.025, "abbe_number": 130, "onset_of_direct_absorption_at_1_per_μm_eV": 9.78, "onset_above_band_gap_eV": 0.2, "onset_of_direct_absorption_at_10_per_μm_eV": 10.7, "direct_absorption_at_589_nm_per_μm": 0, "efficiency_of_an_ideal_solar_cell_0.5_μm_thick_by_direct_absorption_percent": 0.0}, "structure": {"cell": {"a": 5.37, "b": 7.137, "c": 8.521, "beta": 89.42}, "sites": [["H", "4e", 0.1081, 0.2115, 0.5141], ["H", "4e", 0.1151, 0.2588, 0.3212], ["H", "4e", 0.3316, 0.0626, 0.6635], ["H", "4e", 0.4005, 0.2256, 0.1622], ["B", "4e", 0.2454, 0.693, 0.5788], ["O", "4e", 0.0084, 0.2187, 0.4138], ["O", "4e", 0.26, 0.1884, 0.667], ["F", "4e", 0.2612, 0.5655, 0.7], ["F", "4e", 0.2798, 0.6114, 0.4322], ["F", "4e", 0.4219, 0.6636, 0.0991]], "relaxed_in": "r²SCAN+rVV10", "starting_structure": "a measured one from the Crystallography Open Database"}, "ground_state": {"method": "r²SCAN+rVV10", "program": "dft", "energy_above_hull_meV_per_atom": 0, "magnetic_order": "none"}, "notes_on_the_results": {"notes": ["Every transition is moved up by 1.44 eV, which makes the least direct gap 9.64 eV, as in HSE06. The band gap in HSE06 is 9.58 eV, and without phonons nothing is absorbed between the two.", "The transition across r²SCAN+rVV10's least direct gap, at Γ, is forbidden or nearly so: its Kane energy 2|p|²/m is under 0.01 eV. The first transition at that point whose mean Kane energy is 1 eV or more lies 0.07 eV higher.", "Some polarisation reaches 1 per μm at 9.71 eV, and at 10.24 eV all of them do, a spread of 0.53 eV. The first polarisation lies at 8° from c and the last along a, 80° apart.", "The remaining notes are on the crystal's structure and ground state.", "Its volume ends 8% smaller than in the measured structure from which it began. The calculation leaves out thermal and zero-point expansion."]}, "run_times": {"this_property": ["HSE06 single point with band energies (40 atoms, 24 k-points, bands at 5 k-points): 23 s on 16 vCPUs (AMD EPYC).", "r²SCAN+rVV10 single point with independent-particle optics (40 atoms, 48 k-points, 24-point k-mesh for the optics, 182 bands, k·p interpolation between the k-points): 25 s on 16 vCPUs (AMD EPYC).", "r²SCAN+rVV10 single point with independent-particle optics (40 atoms, 48 k-points, 1 k-point for the optics, 74 empty bands): 16 s on 16 vCPUs (AMD EPYC).", "Together these used 17 vCPU-minutes."]}}